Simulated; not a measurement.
{"series": "Knocking atoms off Ru(0001), with a quarter layer of O in hcp hollows (2×2), along the normal", "what_changes": "the kicked atoms", "about": "These values are gathered from the members' own records, and the series may have further members that aren't given here. A pair of members is compared in the methods that have both. The methods disagree on it if two put it in opposite orders, each by more than any stated margin, and it's otherwise too close to tell if one is within that margin. Signs are counted likewise. A percentage is null where the mean size is within the margin. Agreement between methods doesn't show that they're right.", "quantities": [{"quantity": "the least kick that takes it off, in eV", "methods_and_checks": ["Molecular dynamics in r²SCAN in VASP, on few k-points, with each threshold found to within 3%. Where surfaces are compared, each has one site, chosen for its few bonds to the host, and beside a foreign atom if any is. It needn't be the easiest site. A group's atoms all get the same velocity, and the threshold for a recoil of just one of them could be quite different. A sample was searched again in other functionals. Three thresholds in r²SCAN were checked against electron-beam damage. A threshold's largest part is the energy to free an atom, which was checked by 24 elements' cohesive energies, without zero-point or spin–orbit terms. In r²SCAN those are a mean of 0.36 eV (6%) off, and the differences between elements 0.51 eV (25%), of which 94% have the right sign. The three thresholds meet the marks that were set beforehand, but those differences miss theirs, of 20%, so a comparison between elemental solids is rough."], "members": [{"member": "O from atom 64, with 3 bonds to Ru", "r²SCAN": 6.13}, {"member": "Ru from atom 48, with 11 bonds to O and Ru", "note": "It probably has to squeeze past another atom.", "r²SCAN": 9.21}, {"member": "Ru from atom 53, with 9 bonds to Ru", "r²SCAN": 7.7}, {"member": "RuO from atom 48, with 12 bonds to Ru", "note": "Ru leaves.", "r²SCAN": 10.7}]}, {"quantity": "the frozen removal energy, in eV", "methods_and_checks": ["In VASP, on few k-points. The energy to take the kicked atoms far away with every atom frozen, theirs and the slab's, as single points on the r²SCAN structure. The slab and the free atoms are each neutral, and each the lowest that a few starting spins led to. The other methods start from r²SCAN's electronic states, and only rVV10 has long-range dispersion. Nothing relaxes, so it's more than a desorption energy. It can't be measured."], "members": [{"member": "O from atom 64, with 3 bonds to Ru", "r²SCAN": 5.98, "r²SCAN+rVV10": 6.09, "PBEsol": 6.68, "RPBE": 5.53}, {"member": "Ru from atom 48, with 11 bonds to O and Ru", "r²SCAN": 8.58, "r²SCAN+rVV10": 9.01, "PBEsol": 10.26, "RPBE": 7.79}, {"member": "Ru from atom 53, with 9 bonds to Ru", "r²SCAN": 7.44, "r²SCAN+rVV10": 7.87, "PBEsol": 9.14, "RPBE": 6.84}, {"member": "RuO from atom 48, with 12 bonds to Ru", "r²SCAN": 10.13, "r²SCAN+rVV10": 10.64, "PBEsol": 11.46, "RPBE": 8.72}], "agreement": {"margin": 0.1, "all methods": {"on_each_member's_sign": {"agree": 4, "disagree": 0}, "on_each_pair's_order": {"agree": 6, "disagree": 0}}, "r²SCAN+rVV10 against r²SCAN": {"on_each_member's_sign": {"agree": 4, "disagree": 0}, "on_each_pair's_order": {"agree": 6, "disagree": 0}, "mean_difference": 0.37, "mean_absolute_difference_as_percent_of_the_mean_size": 4.6, "mean_absolute_difference_in_changes_between_members_as_percent_of_their_mean_size": 8.8}, "PBEsol against r²SCAN": {"on_each_member's_sign": {"agree": 4, "disagree": 0}, "on_each_pair's_order": {"agree": 6, "disagree": 0}, "mean_difference": 1.35, "mean_absolute_difference_as_percent_of_the_mean_size": 16.8, "mean_absolute_difference_in_changes_between_members_as_percent_of_their_mean_size": 24.7}, "RPBE against r²SCAN": {"on_each_member's_sign": {"agree": 4, "disagree": 0}, "on_each_pair's_order": {"agree": 6, "disagree": 0}, "mean_difference": -0.813, "mean_absolute_difference_as_percent_of_the_mean_size": 10.1, "mean_absolute_difference_in_changes_between_members_as_percent_of_their_mean_size": 22.6}}}]}